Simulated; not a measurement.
{"material": "amorphous SiO₂/largely crystalline HfO₂ with an oxide layer of 75% Sc and 25% Mg", "family": "dipole layers between amorphous silica and largely crystalline hafnia", "design": {"dopant": "Mg", "codopant": "Sc", "share": 75}, "added_cations_1e14_per_cm2": {"Mg": 1.81, "Sc": 5.44}, "method": "Learned potentials made this structure. NEP89 quenched the two films, and PET-MAD relaxed them, and then, with every mass set to 25 u, melted the middle of the stack at 5000 K, held it at 3200 K for 4.5 ps, cooled it to 1400 K in 9 ps and then to 100 K, and relaxed it. r²SCAN at 500 eV (PAW, Γ point, dipole correction) then relaxed it for up to 12 steps, towards 0.12 eV/Å. Atoms tagged 0 stayed where the potentials put them, and those tagged 2 moved as one body. The undoped stacks' and crystalline oxides' values were calculated beforehand in the DFT code, with the same PAW files. A threshold shift is the vacuum step of a blank, which is the same stack with a layer of HfO₂, less this stack's.", "check_against_measurements": "This method missed its check: for six elements, differences between mean shifts were 0.32 V off, where 0.25 was allowed and predicting no change gives 0.44. That supports a large change's direction, and not its size. The other quantities are unchecked. Measured with Sc alone, in other stacks: −0.05 V for a whole film of its oxide, with fixed charge taken out (Adachi et al., ECS Transactions 11(4), 157, 2007).", "limits": "There is no silicon channel, gate metal or fixed charge, and the layer was put at the interface by hand. The potentials have no explicit long-range electrostatics. PET-MAD's energies favour large dipoles more than r²SCAN's do, so it probably exaggerates differences between layers. The slab's free faces can set its gap. The melt's height is fixed by an assumed volume for each oxide, which the added thickness mostly repeats.", "note": "This is one small glass. Its step scatters from glass to glass by 0.6 to 1.2 V, depending on the layer, so only the mean of many is a prediction. A state's shares are as the DFT code divides it among the atoms, and another division would give other shares.", "zero_of_the_shifts": "The blank only adds HfO₂ to HfO₂, which should shift nothing, yet its vacuum step lies 0.26 ± 0.05 V from that of the stack with no layer, for an unknown cause. So the zero of these shifts is unsure by about that much, and those from the blank were mostly more negative than the measured ones. This layer's mean shift is negative from the blank and positive from the stack with no layer, so the calculation doesn't show which way it moves a threshold.", "threshold_shift_of_all_cells_V": {"mean": -0.183, "standard_error": 0.07, "cells": 128, "mean_from_the_stack_with_no_layer": 0.082}, "r2SCAN": {"vacuum_step_hafnia_less_silica_eV": 0.025, "slab_gap_eV": 3.919, "highest_filled_state_shares": {"O": 0.93, "Si": 0.0, "Hf": 0.02, "Sc": 0.04, "Mg": 0.01}, "lowest_empty_state_shares": {"O": 0.4, "Si": 0.01, "Hf": 0.4, "Sc": 0.18, "Mg": 0.0}, "threshold_shift_V": -1.802, "largest_force_left_eV_per_angstrom": 0.274, "dopants": {"Mg": {"effective_coordination_number": 3.61, "oxygen_bond_angstrom": 1.941, "share_of_its_oxygens_on_Si": 0.43, "share_of_its_oxygens_on_Hf": 0.57}, "Sc": {"effective_coordination_number": 4.61, "oxygen_bond_angstrom": 2.057, "share_of_its_oxygens_on_Si": 0.32, "share_of_its_oxygens_on_Hf": 0.68}}, "Si_O_Si_bridges": 42, "oxygens_on_one_Si": 12, "O_O_bonds": 0}, "structure_from_the_learned_potentials": {"cell_angstrom": [10.5, 10.5, 29.0], "elements": "O O Si O Si Si Si O O O O Si O O O O O O O Si O Si O Si O Si Si O O Si O Si O O O O O Si O O Si O Si Si O O Si O O O O Si Si O O O Si O Si O O O O O O O O Si O Si Si O O O O O Hf O O Hf Hf Hf O O Hf O O O O O Hf O O Hf Hf Hf Hf O O O O O Hf O Hf O O O Hf O O O O O O O Hf Hf Hf Hf Hf O Hf Hf O O O O O O Hf O O Hf O O O Hf O O Hf O O O O O Sc O Sc O Sc O Sc O Sc Sc O O Mg Mg O O O", "tags": "1010111001001001011010101001001001000011101110100000010011100111011000101121211111112112222112121211112112212112222211111121211111112111122111111111111111111111111", "positions_angstrom": [[3.952, 1.189, 10.014], [4.858, 1.587, 7.719], [4.928, 6.756, 9.606], [4.294, 5.002, 6.797], [1.353, 2.168, 12.706], [3.945, 1.164, 11.732], [0.521, 7.807, 14.205], [9.667, 4.363, 6.201], [8.791, 8.791, 8.345], [2.838, 2.308, 12.016], [9.619, 6.216, 7.865], [8.195, 3.984, 6.822], [4.07, 5.728, 10.532], [8.882, 0.385, 5.25], [7.023, 5.058, 6.466], [0.404, 1.521, 11.571], [2.601, 3.229, 5.985], [3.674, 10.215, 12.404], [8.983, 2.958, 10.738], [2.325, 1.642, 6.086], [0.51, 6.196, 14.407], [7.65, 1.052, 6.096], [2.004, 8.398, 14.652], [9.894, 7.629, 8.601], [3.733, 7.659, 12.239], [5.708, 5.776, 7.054], [1.197, 8.036, 6.325], [7.316, 4.857, 11.017], [0.794, 8.129, 7.923], [0.125, 5.529, 6.771], [5.855, 7.668, 10.508], [8.999, 10.402, 8.35], [2.305, 1.253, 7.689], [4.588, 8.485, 14.578], [0.942, 1.291, 5.344], [7.701, 0.554, 7.648], [5.988, 5.991, 8.641], [3.509, 1.893, 8.596], [6.68, 10.088, 10.245], [8.23, 8.291, 11.578], [3.708, 6.047, 12.129], [0.524, 9.231, 5.473], [6.763, 8.831, 11.178], [4.438, 8.878, 13.003], [0.836, 3.603, 13.256], [8.339, 3.732, 8.419], [1.498, 4.987, 13.843], [3.242, 3.494, 8.606], [4.696, 9.592, 7.162], [5.389, 7.23, 6.392], [7.774, 2.646, 6.043], [4.857, 0.524, 6.461], [4.173, 8.086, 7.07], [6.385, 2.837, 9.932], [3.883, 7.493, 8.563], [3.593, 0.827, 5.477], [7.766, 3.699, 9.965], [5.017, 5.624, 16.097], [9.649, 7.502, 11.632], [1.544, 5.079, 7.431], [6.196, 0.616, 5.562], [8.415, 1.031, 12.431], [5.35, 1.715, 12.295], [10.257, 7.545, 10.14], [0.556, 6.672, 5.704], [9.23, 0.507, 9.823], [2.217, 5.605, 12.521], [10.387, 0.167, 5.83], [2.803, 8.039, 6.209], [2.924, 4.26, 7.2], [9.341, 1.441, 11.175], [10.269, 0.291, 7.44], [2.474, 2.822, 20.994], [8.364, 0.942, 20.932], [6.013, 4.559, 21.926], [2.984, 0.983, 19.073], [1.738, 6.305, 22.903], [4.946, 6.328, 20.468], [10.185, 0.981, 15.834], [1.392, 6.24, 19.071], [6.589, 8.027, 15.357], [1.266, 10.356, 15.32], [7.123, 9.298, 19.31], [8.492, 8.064, 20.926], [9.423, 1.057, 22.681], [7.121, 2.286, 15.524], [5.196, 8.254, 16.903], [6.012, 1.058, 21.933], [8.209, 2.806, 23.028], [3.068, 8.057, 22.864], [6.901, 6.311, 21.308], [9.931, 6.267, 18.182], [0.166, 8.24, 12.68], [1.738, 9.802, 22.907], [3.958, 8.027, 21.048], [6.902, 2.808, 21.308], [1.386, 2.864, 19.087], [8.207, 6.301, 23.023], [7.56, 6.266, 19.338], [0.443, 4.572, 19.712], [3.005, 4.65, 19.001], [2.462, 9.777, 21.029], [9.425, 4.557, 22.668], [10.184, 8.86, 15.15], [6.567, 2.357, 17.599], [3.064, 1.055, 22.854], [10.487, 2.799, 21.965], [4.811, 3.106, 16.845], [6.902, 9.809, 21.311], [8.438, 4.518, 20.94], [2.476, 6.382, 20.966], [8.207, 9.803, 23.034], [10.486, 6.304, 21.967], [10.486, 9.803, 21.976], [6.011, 8.059, 21.935], [0.698, 4.552, 23.741], [3.975, 4.58, 20.948], [3.925, 1.131, 21.0], [5.34, 9.386, 18.51], [8.854, 4.642, 18.904], [3.41, 4.694, 16.794], [9.987, 3.104, 17.965], [9.424, 8.057, 22.677], [8.878, 7.915, 18.854], [3.066, 4.559, 22.853], [3.498, 8.47, 18.938], [2.163, 2.89, 17.231], [8.138, 1.121, 17.43], [7.686, 4.144, 17.136], [2.396, 6.538, 17.21], [3.2, 8.261, 16.39], [4.934, 9.851, 20.518], [0.698, 1.057, 23.75], [9.15, 2.714, 16.144], [7.441, 2.88, 19.348], [6.852, 3.547, 13.397], [0.5, 1.124, 19.544], [1.737, 2.804, 22.901], [0.697, 8.051, 23.748], [9.725, 9.7, 18.349], [1.341, 9.809, 19.165], [4.936, 2.824, 20.407], [0.599, 7.988, 19.657], [3.243, 0.006, 15.912], [5.386, 0.716, 17.873], [7.912, 8.151, 16.936], [6.514, 4.564, 15.36], [1.626, 9.336, 17.23], [8.367, 4.986, 13.161], [4.792, 5.193, 12.924], [6.956, 1.33, 13.675], [2.484, 4.611, 15.048], [3.576, 1.47, 17.187], [7.285, 6.294, 14.49], [8.798, 9.932, 16.374], [5.718, 3.82, 11.827], [9.568, 5.994, 12.087], [7.28, 9.874, 14.97], [6.152, 1.061, 9.316], [9.108, 1.006, 19.112], [1.541, 1.082, 13.858], [9.137, 4.028, 14.742], [6.018, 9.098, 12.63]]}, "structure_after_r2SCAN": {"cell_angstrom": [10.5, 10.5, 29.0], "elements": "O O Si O Si Si Si O O O O Si O O O O O O O Si O Si O Si O Si Si O O Si O Si O O O O O Si O O Si O Si Si O O Si O O O O Si Si O O O Si O Si O O O O O O O O Si O Si Si O O O O O Hf O O Hf Hf Hf O O Hf O O O O O Hf O O Hf Hf Hf Hf O O O O O Hf O Hf O O O Hf O O O O O O O Hf Hf Hf Hf Hf O Hf Hf O O O O O O Hf O O Hf O O O Hf O O Hf O O O O O Sc O Sc O Sc O Sc O Sc Sc O O Mg Mg O O O", "tags": "1010111001001001011010101001001001000011101110100000010011100111011000101121211111112112222112121211112112212112222211111121211111112111122111111111111111111111111", "positions_angstrom": [[3.912, 1.178, 9.989], [4.858, 1.587, 7.719], [4.907, 6.723, 9.608], [4.294, 5.002, 6.797], [1.156, 2.231, 12.75], [3.692, 1.231, 11.672], [0.269, 7.904, 14.069], [9.667, 4.363, 6.201], [8.791, 8.791, 8.345], [2.47, 2.264, 11.765], [9.619, 6.216, 7.865], [8.195, 3.984, 6.822], [4.028, 5.678, 10.524], [8.882, 0.385, 5.25], [7.023, 5.058, 6.466], [0.069, 1.289, 12.008], [2.601, 3.229, 5.985], [3.363, 10.28, 12.312], [8.969, 2.906, 10.738], [2.325, 1.642, 6.086], [0.215, 6.3, 14.259], [7.65, 1.052, 6.096], [1.748, 8.475, 14.521], [9.894, 7.629, 8.601], [3.613, 7.724, 12.046], [5.708, 5.776, 7.054], [1.197, 8.036, 6.325], [7.236, 4.85, 10.938], [0.794, 8.129, 7.923], [0.125, 5.529, 6.771], [5.812, 7.553, 10.602], [8.999, 10.402, 8.35], [2.305, 1.253, 7.689], [4.372, 8.625, 14.381], [0.942, 1.291, 5.344], [7.701, 0.554, 7.648], [5.988, 5.991, 8.641], [3.509, 1.893, 8.596], [6.577, 9.906, 9.875], [8.107, 8.444, 11.511], [3.476, 6.118, 12.049], [0.524, 9.231, 5.473], [6.638, 8.873, 11.039], [4.227, 8.982, 12.826], [0.631, 3.742, 12.889], [8.339, 3.732, 8.419], [1.159, 5.102, 13.612], [3.242, 3.494, 8.606], [4.696, 9.592, 7.162], [5.389, 7.23, 6.392], [7.774, 2.646, 6.043], [4.857, 0.524, 6.461], [4.173, 8.086, 7.07], [6.378, 2.789, 9.936], [3.883, 7.493, 8.563], [3.593, 0.827, 5.477], [7.757, 3.666, 9.97], [4.287, 6.156, 15.871], [9.481, 7.585, 11.578], [1.544, 5.079, 7.431], [6.196, 0.616, 5.562], [7.975, 0.933, 12.198], [5.037, 1.835, 12.307], [10.191, 7.502, 10.135], [0.556, 6.672, 5.704], [9.232, 0.487, 9.83], [1.943, 5.815, 12.356], [10.387, 0.167, 5.83], [2.803, 8.039, 6.209], [2.924, 4.26, 7.2], [9.162, 1.37, 11.221], [10.269, 0.291, 7.44], [1.954, 2.93, 20.721], [7.832, 1.108, 20.645], [5.481, 4.685, 21.646], [2.607, 1.046, 18.736], [1.206, 6.432, 22.622], [4.424, 6.447, 20.187], [9.855, 1.011, 15.589], [0.841, 6.333, 18.869], [6.19, 8.05, 15.358], [0.982, 10.414, 15.154], [6.529, 9.505, 19.011], [7.915, 8.217, 20.666], [8.891, 1.183, 22.4], [6.901, 2.152, 15.121], [4.858, 8.494, 16.838], [5.479, 1.185, 21.653], [7.677, 2.933, 22.747], [2.536, 8.183, 22.584], [6.369, 6.437, 21.027], [9.435, 6.359, 17.963], [0.045, 8.36, 12.532], [1.206, 9.929, 22.626], [3.444, 8.147, 20.783], [6.369, 2.934, 21.028], [0.9, 2.982, 18.831], [7.675, 6.427, 22.743], [7.065, 6.371, 19.076], [-0.07, 4.649, 19.491], [2.506, 4.763, 18.772], [1.942, 9.892, 20.755], [8.893, 4.683, 22.388], [9.863, 8.941, 14.932], [6.227, 2.567, 17.149], [2.532, 1.181, 22.574], [9.954, 2.925, 21.684], [4.453, 3.44, 16.329], [6.369, 9.935, 21.031], [7.915, 4.614, 20.662], [1.963, 6.504, 20.708], [7.674, 9.929, 22.753], [9.954, 6.43, 21.687], [9.953, 9.929, 21.696], [5.478, 8.185, 21.654], [0.166, 4.678, 23.46], [3.466, 4.703, 20.706], [3.402, 1.272, 20.748], [4.727, 9.794, 18.29], [8.343, 4.718, 18.608], [2.87, 4.879, 16.625], [9.548, 3.154, 17.743], [8.891, 8.183, 22.396], [8.41, 8.008, 18.647], [2.534, 4.685, 22.572], [2.966, 8.619, 18.618], [1.747, 3.062, 16.992], [7.728, 1.226, 17.193], [7.365, 4.231, 16.727], [1.809, 6.628, 17.033], [2.87, 8.27, 16.319], [4.384, 9.977, 20.305], [0.166, 1.183, 23.469], [8.821, 2.768, 15.847], [6.855, 3.08, 19.013], [6.53, 3.892, 13.324], [0.079, 1.226, 19.311], [1.205, 2.93, 22.62], [0.165, 8.177, 23.468], [9.254, 9.819, 18.171], [0.866, 9.905, 18.896], [4.403, 2.955, 20.171], [0.083, 8.096, 19.432], [2.958, -0.044, 15.91], [4.958, 1.082, 17.556], [7.598, 8.217, 16.77], [5.493, 4.862, 14.829], [1.114, 9.414, 16.963], [8.108, 5.127, 13.265], [4.442, 5.22, 12.961], [6.598, 0.934, 13.562], [2.123, 4.681, 14.815], [3.181, 1.694, 16.826], [6.819, 6.361, 14.442], [8.476, 10.024, 16.212], [5.57, 3.904, 11.694], [9.275, 6.125, 12.106], [6.95, 9.817, 14.793], [6.133, 1.052, 9.282], [8.67, 1.139, 18.875], [1.626, 1.508, 14.105], [9.186, 4.041, 14.491], [5.767, 9.386, 12.359]]}, "run_times": ["melt and quench of 2 cells with the learned potential PET-MAD, 64 runs (163 atoms): 2,967 to 6,470 s each on 4 vCPUs (AMD EPYC, Intel Xeon).", "r²SCAN relaxation, 128 runs (163 atoms): 99 to 826 s each on 16 vCPUs (AMD EPYC, Intel Xeon).", "HSE06 single point, 4 runs (163 atoms): 669 to 952 s each on 16 vCPUs (Intel Xeon)."]}